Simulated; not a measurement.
{"formula": "TbPd2Ge2", "space_group": "I4/mmm", "property": "plasma frequency and Fermi velocity", "method": {"name": "r²SCAN", "program": "Our DFT code and BoltzTraP2 26.3.1", "known_error": "In our tests on 28 metals, its plasma frequencies missed the measured ones by 13% in the median and were mostly too high, most of all in the magnets Fe and FeSn, at 1.7 and 2.6 times the measured."}, "notes": ["BoltzTraP2 interpolated the bands from 210 irreducible k-points. The sums over the Fermi surface are at 300 K, without spin–orbit coupling. The plasma frequency is Drude's, unscreened. All electrons are taken to have one mean free path λ, which isn't calculated. Correlations that make electrons heavier are left out.", "The remaining notes are on the crystal's structure and ground state.", "Tb is calculated as trivalent, with its 4f electrons held in the core, so their moment and levels are left out. Its PAW file is pslibrary's, regenerated with an added f projector that was set by agreement with VASP."], "caution": "The crystal's structure or ground state is in some doubt; see the notes after the results.", "structure": {"cell": {"a": 4.235, "c": 10.141}, "sites": [["Tb", "2a", 0, 0, 0], ["Pd", "4d", 0, 0.5, 0.25], ["Ge", "4e", 0, 0, 0.3807]], "relaxed_in": "r²SCAN", "starting_structure": "a calculated one from the Materials Project"}, "values": {"plasma_frequency_eV": 5.5, "rms_fermi_velocity_1e5_m_per_s": 6.88, "resistivity_times_mean_free_path_1e-16_ohm_m2": 11.6, "lowest_plasma_frequency_eV": 4.66, "highest_plasma_frequency_eV": 6.88, "resistivity_times_mean_free_path_along_best_axis_1e-16_ohm_m2": 7.87, "resistivity_times_mean_free_path_along_worst_axis_1e-16_ohm_m2": 15.3}, "ground_state": {"method": "r²SCAN", "program": "our DFT code", "energy_above_hull_meV_per_atom": 0, "magnetic_order_without_4f_moments": "none"}, "notes_on_the_results": {"notes": ["The plasma frequency is 4.66 eV in the ab plane and 6.88 along c, with a root mean square of 5.50. On their own k-mesh, these sums have 0.44 states per eV and atom at the Fermi level.", "The resistivity times λ is 15.3 × 10⁻¹⁶ Ω m² in the ab plane and 7.87 along c, with a harmonic mean of 11.6.", "The remaining notes are on the crystal's structure and ground state.", "Learned potentials relaxed some other structures of this formula and put them higher, and DFT didn't calculate them, so one may still be lower."]}, "run_times": {"this_property": ["Our DFT code, r²SCAN single point with band energies, 3 runs (5 atoms, 512 k-points): from 11 s (bands at 89 k-points) to 31 s (bands at 320 k-points) on 4 vCPUs, summing to 56 s.", "BoltzTraP2, band interpolation and Boltzmann transport, 2 runs (5 atoms, 4 bands): 11 s (210 irreducible k-points) and 12 s (89 irreducible k-points) on 4 vCPUs (AMD EPYC).", "Together these used 5.3 vCPU-minutes."]}}